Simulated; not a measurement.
{"formula": "V3Ni2Rh3", "space_group": "Pmmm", "property": "magnetic ground state among collinear orders", "method": {"name": "r²SCAN", "program": "dft", "known_error": "On metals of V to Ni other than oxides and halides in our tests, it told rightly whether a magnet has a net moment or is an antiferromagnet in 82 of 96, made strong magnets' net moments 14% too large on average, and gave moments to 13 of 22 that have no magnetic order. Its competing phases and elements may have used any of our builds. Put on one zero, their energies agreed within 0.13 meV per atom in nine of ten, but about one magnetic run in fifty ended in another state."}, "notes": ["The moments are spins alone, and a site's is that within a sphere whose radius is about 0.4 of its atom's shortest bond.", "A label such as V1 counts that element's sites, in the structure's order.", "Plain r²SCAN's moments in the antiferromagnetic metals that we tested were about right where the measured ones are large, but 1 to 2 μB too high where those are about 2 μB or less. Plain r²SCAN also gives moments, small or large, to many metals that have no magnetic order."], "caution": "Some of these results are doubtful; see the notes after them.", "values": {"magnetic_order": "antiferromagnetic", "kind_of_order_is_decided_in_this_method": true, "net_moment_μB_per_formula_unit": 0.0, "site_moments_μB": {"V1": [0.6, -0.6], "Ni": [0.04, -0.04]}, "list_of_orders": [{"order": "the ground state's order (spins opposed in all of the V1–V1 pairs at 3.73 Å and none at 3.75 Å)", "energy_meV_per_magnetic_atom": -3.4}, {"order": "spins opposed in all of the V1–V1 pairs at 3.73 Å and all at 3.75 Å", "energy_meV_per_magnetic_atom": -1.2}, {"order": "parallel spins (0.3 μB on V)", "energy_meV_per_magnetic_atom": 0}, {"order": "spins opposed in none of the V1–V1 pairs at 3.73 Å and all at 3.75 Å (0.2 μB on V)", "energy_meV_per_magnetic_atom": 0.5}]}, "structure": {"cell": {"a": 3.733, "b": 3.754, "c": 7.182}, "sites": [["V", "1a", 0, 0, 0], ["V", "2s", 0.5, 0, 0.2521], ["Ni", "2r", 0, 0.5, 0.2511], ["Rh", "1c", 0, 0, 0.5], ["Rh", "1f", 0.5, 0.5, 0], ["Rh", "1h", 0.5, 0.5, 0.5]], "relaxed_in": "r²SCAN", "starting_structure": "a calculated one from the Alexandria database"}, "ground_state": {"method": "r²SCAN", "program": "dft", "energy_above_hull_meV_per_atom": 49}, "notes_on_the_results": {"notes": ["By their coarse meshes of k-points, the list's energies can be several meV off.", "Spins are opposed in all of the V1–V1 pairs at 3.73 Å and in none at 3.75 Å. The spins form alternating (100) layers, 3.7 Å apart. DFT often gives a metal weak moments that the real one lacks, so this one's may not be real.", "This is the lowest state found from nine collinear starts. The list's distances and energies, per magnetic atom, are from rougher runs with fewer k-points, on the structure relaxed from parallel spins. With the full k-points, and relaxed only where that promised a gain, this state lies 6.1 meV per magnetic atom below parallel spins. Relaxing this order promised next to no gain, so its structure is the one to which the parallel start relaxed. The list leaves out the state without moments, which lies at +2.9. The atoms that count as magnetic here are 1/3 of the V."]}}